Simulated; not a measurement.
{"formula": "TiBe12", "space_group": "I4/mmm", "property": "the elastic constants, and the bulk, shear and Young's moduli", "method": {"name": "small strains, starting from the crystal as relaxed in r²SCAN", "program": "our DFT code", "run_in": "r²SCAN", "as_run": ["Our DFT code strained the relaxed crystal, in r²SCAN."], "in_general": "The cell is strained slightly along each independent direction, its atoms are relaxed, and the elastic constants are read from the stresses, in the ground state's own method and magnetic order. The moduli are Hill's means for a dense polycrystal at 0 K. They say how a perfect crystal gives at first, and nothing of when it yields or breaks. Our DFT code, VASP or ABINIT gives the forces and stresses, and our own scripts fit the constants to them. Outside our DFT code they also relax the atoms, and they correct VASP's stress for its cutoff."}, "notes": ["Our DFT code strained the relaxed crystal, in r²SCAN."], "values": {"bulk_modulus_in_GPa": 129, "shear_modulus_in_GPa": 144, "Young's_modulus_in_GPa": 315}, "structure": {"cell": {"a": 7.321, "c": 4.151}, "sites": [["Ti", "2a", 0, 0, 0], ["Be", "8f", 0.25, 0.25, 0.25], ["Be", "8i", 0.3512, 0, 0], ["Be", "8j", 0.2829, 0.5, 0]], "relaxed_in": "r²SCAN", "starting_structure": "a calculated one from the Materials Project"}, "notes_on_the_results": {"notes": ["Elastic constants in GPa (atoms relaxed under strains of about 2%, x along a and y in the plane of a and b): C₁₁ = 370, C₁₂ = −5.8, C₁₃ = 31.3, C₃₃ = 308, C₄₄ = 138, C₆₆ = 123.", "A polycrystal, by Hill's mean: bulk modulus 129 GPa, shear modulus 144 GPa, Young's modulus 315 GPa, Poisson's ratio 0.09."]}, "run_times": {"this_calculation": ["Our DFT code, r²SCAN relaxation in a fixed cell for the elastic constants, 4 runs (13 atoms, 16×16×16 k-mesh): from 32 s to 1.8 min (both of those: 4 steps) on 16 vCPUs, summing to 4.9 min."]}}